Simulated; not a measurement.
{"subject": "Diffusion of one Pt adatom on Ta(110) under 3% of biaxial tension", "series": ["Adatoms on Ta(110) under 3% of biaxial tension, in which the adatom changes", "Pt adatoms on Ta(110), under strain, in which the biaxial strain changes"], "substrate": "The cell has Ta₆₄ and one adatom, in 11.75 × 11.75 Å at 109°, and is 22.5 Å high. It was cut from the bcc crystal (a = 3.294 Å in r²SCAN+rVV10), with close-packed rows along x, and its lowest 32 atoms are held. The clean slab was relaxed in each semilocal method, also from one random shake, which found nothing lower by over 0.02 eV. No other reconstruction was tried, whatever the real face does.", "method": {"r²SCAN+rVV10": "Plane-wave PAW in the DFT code, with a cutoff of 570 eV (the middle of a smooth one), 3 × 3 k-points centred on Γ, Gaussian smearing of 0.15 eV extrapolated to zero, and a dipole correction. Sites and saddles were run without spin, unless a test of each found a lower magnetic state. Each site and saddle is converged to 0.03 eV/Å on DFT's own forces, and each saddle's DFT curvature along its path is negative or nearly zero, unless a doubt says otherwise. Forces had an SCF tolerance of 1e-6 eV an atom, which is looser than the default. Each energy had the default, and the program's search for lower electronic states.", "PBEsol": "Converged in the same way at its own lattice constant (-0.4%), with a cutoff of 420 eV. Its points began at r²SCAN+rVV10's, and it had no search of its own for other sites or paths.", "RPBE": "Converged in the same way at its own lattice constant (+1.4%), with a cutoff of 420 eV. Its points began at r²SCAN+rVV10's, and it had no search of its own for other sites or paths.", "search": "The learned potential PET-MAD-S v1.6.0, corrected to this case's 12 r²SCAN+rVV10 points, proposed the structures. From 7 unlike places it found 1 site and traced 2 paths between sites, and 1 exchange with one surface atom, of which DFT followed the lowest if it came within about 0.6 eV of the hops. Every energy here is DFT's, but which sites a saddle joins, and the stability of each point in other directions, rest on that corrected potential. An exchange that DFT didn't follow can still end far below the adatom's lowest site.", "left_out": "The energies have no zero-point or thermal part, and no spin–orbit coupling. The cell is neutral, and the surface has no defects but those named."}, "known_errors": ["No measurement on a strained, capped, alloyed or partly covered metal was compared. Against 87 measured barriers on flat faces, mostly of metals, r²SCAN+rVV10's median error is 26% (0.08 eV), more often too high than too low, which misses our mark of 20%. Between cases that share an adatom or a substrate and differ by over 0.1 eV, it has the right order in 169 of 186 pairs, with a mean error of 47% of the mean difference. The measurements have errors too, and those of different laboratories sometimes differ severalfold. On the 67 that all three have, the median errors are 25% in r²SCAN+rVV10, 26% in PBEsol and 19% in RPBE.", "Against 26 measured adsorption energies of metal atoms, nearly all on metals, r²SCAN+rVV10's median error is 26% (0.53 eV; always guessing the measured median gives 15%), and it binds too strongly in 21. That misses our mark of 10%.", "A harder search from other starts, begun on another potential, was made for 24 random cases of this sort. It changed none of 31 barriers by over 0.03 eV, and 2 more had a value in only one of the searches. Rearranged structures are only met by chance, and it met one over 0.1 eV below the usual search's lowest in 1 of those cases. In one its lowest site was 1.6 eV (20%) higher.", "In 15 random cases on flat metals, two more layers with a finer k-mesh and more vacuum changed barriers by a mean of 0.01 eV (2% of their mean size) and at most 0.03 eV, and adsorption energies by a mean of 0.04 eV (1% or less of their mean size) and at most 0.14 eV. In 1 case the larger cell gave no barrier. In one more the two cells' lowest sites were unlike structures, 2.8 eV apart.", "In 11 random cases on flat metals, a wider cell changed barriers by a mean of 0.01 eV (3% of their mean size) and at most 0.07 eV, and adsorption energies by a mean of 0.04 eV (1% of their mean size) and at most 0.11 eV. In one more the two cells' lowest sites were unlike structures, 1.1 eV apart."], "meanings": "An adsorption energy is from the clean slab and the free atom, and is negative where the atom binds. A barrier for hopping is the highest saddle on the lowest route that was found from the adatom's lowest site to a copy of it, less that site's energy. A structure counts as rearranged, and not as a site, if an atom of the slab has left its place, or if the adatom lies over 2 Å below where it would touch the slab from above (by covalent radii).", "doubts": ["Some of these results are doubtful; see the notes after them."], "energies_eV": {"barrier for hopping, in the easiest direction": {"r²SCAN+rVV10": 0.7, "PBEsol": 0.712, "RPBE": 0.63}, "adsorption energy": {"r²SCAN+rVV10": -7.588, "PBEsol": -7.702, "RPBE": -6.534}}, "agreement_between_methods": ["The barrier for hopping spans 0.082 eV among these 3 methods, or 12% of their mean size.", "The adsorption energy spans 1.168 eV among these 3 methods, or 16% of their mean size.", "They agree on the sign of each energy that more than one of them gives."], "rates_per_second": {"about": "At 25, 100, 250 and 400 °C, for crossing one copy of that saddle from the site that its barrier counts from, by transition-state theory with no tunnelling or recrossing. Every method takes r²SCAN+rVV10's prefactors, which treat the adatom alone, on a held slab, as a quantum harmonic oscillator. The prefactors haven't been checked against measurements, and an error of 0.1 eV in a barrier changes a rate 49-fold at 25 °C and 5.6-fold at 400 °C.", "hopping, in the easiest direction": {"prefactor": "9.8e11, 9.8e11, 9.8e11, 9.8e11 (from vibrations of 1.0, 2.9 and 4.3 THz at the site, and 2.9 and 4.5 THz across the saddle)", "r²SCAN+rVV10": "1.4e0, 3.4e2, 1.8e5, 5.6e6", "PBEsol": "9.0e-1, 2.4e2, 1.4e5, 4.6e6", "RPBE": "2.2e1, 3.0e3, 8.4e5, 1.9e7", "fastest_over_slowest": "24, 13, 6.2, 4.1"}}, "routes_in_r²SCAN+rVV10": {"barrier for hopping, in the easiest direction": "Routes of this height span the whole plane. On the corrected potential one of them has 1 move, of 2.9 Å, and advances by (2.9, 0.0) Å."}, "sites_and_saddles_in_r²SCAN+rVV10": {"lowest site": {"place": "a long bridge (the lattice's own site)", "nearest_neighbours_A": "2 Ta at 2.54, 2 Ta at 2.88", "height_over_the_clean_slab's_outermost_atom_A": 1.78, "most_displaced_atom_of_the_slab": "Ta, by 0.12 Å", "adatom's_Bader_charge_e": -1.1, "adatom's_Hirshfeld_moment_muB": 0.0, "change_in_the_work_function_eV": -0.12, "atoms_around_the_adatom_A": "Pt 0.00 0.00 0.00; Ta -1.05 -1.48 -1.78; Ta 1.05 1.48 -1.78; Ta -1.89 1.34 -1.71; Ta 1.89 -1.34 -1.71; Ta 0.00 0.00 -3.93"}, "saddle of the hop": {"energy_over_the_lowest_site_eV": 0.7, "place": "a short bridge", "nearest_neighbours_A": "2 Ta at 2.48", "height_over_the_clean_slab's_outermost_atom_A": 1.89, "most_displaced_atom_of_the_slab": "Ta, by 0.14 Å", "adatom's_Bader_charge_e": -1.04, "adatom's_Hirshfeld_moment_muB": 0.0, "change_in_the_work_function_eV": -0.14, "adatom's_rough_share_of_the_motion_along_the_path": 0.91, "atoms_around_the_adatom_A": "Pt 0.00 0.00 0.00; Ta 0.54 -1.50 -1.90; Ta -0.54 1.50 -1.90; Ta -2.38 -1.33 -1.78; Ta 2.38 1.33 -1.78; Ta 3.47 -1.40 -1.87; Ta -3.47 1.40 -1.87"}}, "clean_surface": {"work_function_eV": {"r²SCAN+rVV10": 4.86, "PBEsol": 4.77, "RPBE": 4.53}, "top_layer's_d_band_centre_from_the_Fermi_level_eV": {"r²SCAN+rVV10": {"Ta": 1.22}}}, "free_atom": {"moment_muB": {"r²SCAN+rVV10": 2.0, "PBEsol": 2.0, "RPBE": 2.0}, "has_fractional_occupations_in": ["PBEsol"]}, "notes_on_the_results": {"doubts": ["For the lowest site and saddle of the hop, the program warned in r²SCAN+rVV10 that it couldn't rule out a lower magnetic state."]}, "run_times": ["r²SCAN+rVV10 relaxation of a bulk metal in the DFT code (1 atoms): 12 s on 8 vCPUs (AMD EPYC).", "r²SCAN+rVV10 relaxation of a clean slab (64 atoms): 2,975 s on 16 vCPUs (AMD EPYC).", "search for sites and paths on the learned potential PET-MAD-S v1.6.0 (65 atoms): 78 s on 8 vCPUs (Intel Xeon).", "r²SCAN+rVV10 single points that steer the search in the DFT code, 4 runs (65 atoms): 13 to 30 s each on one H100.", "search for sites and paths on the learned potential PET-MAD-S v1.6.0, corrected to the DFT points so far, 3 runs (65 atoms): 67 to 209 s each on 8 vCPUs (AMD EPYC, Intel Xeon).", "r²SCAN+rVV10 points that settle a minimum, and its search for lower states, in the DFT code (65 atoms): 382 s on one H100.", "r²SCAN+rVV10 points that settle a saddle, and its search for lower states, in the DFT code (65 atoms): 290 s on one H100.", "r²SCAN+rVV10 single point of a clean slab, with the search for lower states, in the DFT code (64 atoms): 5,290 s on 16 vCPUs (Intel Xeon).", "r²SCAN+rVV10 states of a free atom in the DFT code (1 atoms): 323 s on 8 vCPUs (AMD EPYC).", "r²SCAN+rVV10 single points for the adatom's vibrations in the DFT code, 2 runs (65 atoms): 35 to 47 s each on one H100.", "PBEsol relaxation of a bulk metal in the DFT code (1 atoms): 8 s on 8 vCPUs (AMD EPYC).", "PBEsol relaxation of a clean slab, 2 runs (64 atoms): 25 to 682 s each on 16 vCPUs (AMD EPYC, Intel Xeon).", "PBEsol single point of a clean slab, with the search for lower states, in the DFT code (64 atoms): 554 s on 16 vCPUs (AMD EPYC).", "PBEsol states of a free atom in the DFT code (1 atoms): 16 s on 8 vCPUs (AMD EPYC).", "PBEsol points that settle a minimum, and its search for lower states, in the DFT code (65 atoms): 50 s on one H100.", "PBEsol points that settle a saddle, and its search for lower states, in the DFT code (65 atoms): 47 s on one H100.", "RPBE relaxation of a bulk metal in the DFT code (1 atoms): 9 s on 8 vCPUs (AMD EPYC).", "RPBE relaxation of a clean slab, 2 runs (64 atoms): 85 to 643 s each on 16 vCPUs (AMD EPYC, Intel Xeon).", "RPBE single point of a clean slab, with the search for lower states, in the DFT code (64 atoms): 611 s on 16 vCPUs (AMD EPYC).", "RPBE states of a free atom in the DFT code (1 atoms): 24 s on 8 vCPUs (AMD EPYC).", "RPBE points that settle a minimum, and its search for lower states, in the DFT code (65 atoms): 58 s on one H100.", "RPBE points that settle a saddle, and its search for lower states, in the DFT code (65 atoms): 59 s on one H100."]}